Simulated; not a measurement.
{"material": "LaSi₂ on BeTe(001)", "family": "semiconductors under one contact", "design": {"semiconductor": "BeTe", "face": "(001)", "contact": "LaSi2"}, "name": "LaSi₂ on BeTe(001)", "semiconductor": "BeTe", "semiconductor_face": "(001)", "contact": "LaSi2", "contact_structure": "ThSi₂ type", "contact_space_group": "I4_1/amd", "spin": "none, so any magnetic order is left out", "terminating_element": null, "segregated_element": null, "method": "Periodic cells of alternating semiconductor and contact, each with two interfaces and its own orientation of the contact, which takes the strain. The learned potential PET-MAD chose each cell's endings and arrangement. Our DFT code then relaxed all but the semiconductor's middle in r²SCAN (PAW, 480 eV). A barrier joins r²SCAN's Fermi level to the bulk's HSE06 band edges through the electrostatic potential in that middle, with spin–orbit coupling in the valence edge. It and the interface energy are means of the cell's two interfaces. The interface energy is against the bulk semiconductor and the strained contact, whose strain energy is the learned potential's, at the chemical potentials given, which are in the middle of any range that is left free, and against the pure element for any added atoms. That with no reservoir has each cell at the potentials that favour it least, of those that the two crystals allow. A relaxation has settled once its forces are under 0.12 eV/Å and the next step promises under 0.03 eV, or once they are under 0.35 eV/Å and two steps have gained under 0.03 eV.", "check_against_measurements": {"summary": "The calculated electron barriers were compared with 84 published values, for cleanly laid metals and a few silicides on 16 semiconductors, and their difference between two semiconductors under one contact was 0.42 eV off (root mean square), or 0.38 eV without two partly finished cases. Diamond, SiC, GaN and ZnO were then set aside, as their barriers had been 0.6 to 1.2 eV off in separate checks of changing the contact, and on the other eleven it was 0.30 eV off, against 0.58 eV for predicting none, with barriers that were 0.16 eV too low on average, and nearly 0.4 eV on ZnS, ZnTe and CdTe. The difference between two contacts on one III–V crystal was worse than predicting none, and so was that between two nitrides or other such compounds on Si or Ge. On Ge, counting a later comparison, six of the seven contacts that were calculated under 0.35 eV measure 0.49 to 0.60. The ordered alloys, InAs, GaSb, AlSb, AlP, BP, BAs, BeTe, CdSe, the polar faces of CdS, compound contacts on any of these but Si and Ge, hole barriers, interface energies and the effect of changing the face are unchecked.", "properties": {"electron barrier": {"bar": "missed, with an error in a change of 0.42 eV, against a bar of 0.40 and 1.50 for predicting no change, once two partly finished cases are counted", "least_change_taken_as_resolved": "0.45 eV"}}, "failed": {"a barrier's change between two contacts on one III–V crystal": "an error in a change of 0.22 eV, against a bar of 0.40 and 0.17 for predicting no change", "a barrier's change between two nitrides or other such compounds on Si or Ge": "an error in a change of 0.36 eV, against a bar of 0.40 and 0.26 for predicting no change"}}, "notes": ["every interface is clean and at 0 K; the search lets the outer 3 to 4 Å of each crystal mix, which for a reactive metal can take up most or all of the contact, as that may be only 11 Å thick", "the search is short and can miss the lowest arrangement, and the barriers have no image lowering or band bending", "the k-mesh is shifted to leave out the zone's centre, so states at a band's very edge aren't sampled; a negative barrier means that the Fermi level lies in the band, and its size is rough", "VASP supplied the band edges' small steps from the k-mesh to the true extrema, and the spin–orbit shift"], "caution": "Some of these results are doubtful; see the notes after them.", "electron_barrier_eV": 1.42, "hole_barrier_eV": 0.98, "hse06_band_gap_eV": 2.41, "interface_energy_J_per_m2": -0.32, "interface_energy_with_no_reservoir_J_per_m2": 0.55, "values_are": "means over the cells", "cells_without_a_result": 0, "barrier_standard_error_eV": 0.14, "barrier_standard_error_is": "from the 0.14 eV by which such a contact's cells usually scatter", "chemical_potentials_against_the_elements_eV": {"Be": -0.47, "Te": -0.47, "La": -1.06, "Si": -0.53}, "cells": [{"contact_face": "(001)", "contact_strains_percent": [2.3, 2.2], "area_angstrom2": 80.1, "formula": "Be40La26Si40Te45", "electron_barrier_eV": 1.42, "hole_barrier_eV": 0.98, "interface_energy_J_per_m2": -0.32, "k_mesh": [4, 4, 1], "largest_force_eV_per_angstrom": 0.111, "relaxation_settled": true, "thickest_mixed_layer_angstrom": 0.0, "contact_atoms": 66, "contact_atoms_over_3.6_angstrom_from_the_semiconductors": 56, "structure_from_the_learned_potential": {"lattice_angstrom": [[4.002, 8.005, 0.0], [-8.005, 4.002, 0.0], [-3.843, -2.82, 45.102]], "species": ["Si", "Si", "Si", "Si", "Si", "Si", "Si", "Si", "La", "La", "La", "La", "La", "Te", "Te", "Te", "Te", "Te", "Be", "Be", "Be", "Be", "Be", "Te", "Te", "Te", "Te", "Te", "Be", "Be", "Be", "Be", "Be", "Te", "Te", "Te", "Te", "Te", "Be", "Be", "Be", "Be", "Be", "Te", "Te", "Te", "Te", "Te", "Be", "Be", "Be", "Be", "Be", "Te", "Te", "Te", "Te", "Te", "Be", "Be", "Be", "Be", "Be", "Te", "Te", "Te", "Te", "Te", "Be", "Be", "Be", "Be", "Be", "Te", "Te", "Te", "Te", "Te", "Be", "Be", "Be", "Be", "Be", "Te", "Te", "Te", "Te", "Te", "Be", "Be", "Be", "Be", "Be", "Te", "Te", "Te", "Te", "Te", "La", "La", "La", "La", "La", "Si", "Si", "Si", "Si", "Si", "Si", "Si", "Si", "La", "La", "La", "La", "Si", "Si", "Si", "Si", "Si", "Si", "Si", "Si", "La", "La", "La", "La", "Si", "Si", "Si", "Si", "Si", "Si", "Si", "Si", "La", "La", "La", "La", "Si", "Si", "Si", "Si", "Si", "Si", "Si", "Si", "La", "La", "La", "La"], "cartesian_positions_angstrom": [[1.753, 6.981, -16.371], [-2.143, 9.016, -16.342], [-4.204, 5.005, -16.23], [-0.198, 2.929, -16.215], [-4.233, 10.007, -15.322], [-0.182, 7.983, -15.185], [-6.177, 5.97, -15.101], [-2.191, 3.982, -15.014], [0.986, 4.96, -14.13], [-3.255, 7.219, -14.11], [-5.365, 2.986, -14.04], [-1.18, 0.755, -14.054], [-2.047, 4.025, -11.987], [-3.965, 9.992, -11.727], [-0.01, 9.76, -11.331], [0.082, 1.923, -11.311], [0.028, 6.217, -11.304], [-4.116, 6.12, -11.234], [2.127, 5.99, -10.03], [-2.116, 10.003, -10.03], [-1.96, 1.87, -9.855], [-2.022, 6.139, -9.824], [-6.039, 6.003, -9.788], [-6.017, 3.953, -8.52], [2.01, 4.046, -8.51], [-2.001, 3.999, -8.513], [2.051, 7.926, -8.48], [-2.031, 8.088, -8.463], [-4.027, 3.984, -7.092], [0.02, 4.027, -7.086], [0.01, 8.008, -7.083], [-7.977, 3.988, -7.05], [-4.024, 8.014, -7.049], [0.012, 10.003, -5.671], [-4.007, 5.991, -5.677], [-4.003, 10.003, -5.639], [0.007, 2.011, -5.679], [-0.008, 6.011, -5.669], [2.001, 6.004, -4.245], [-2.001, 2.001, -4.245], [-2.001, 6.004, -4.245], [-2.001, 10.006, -4.245], [-6.004, 6.004, -4.245], [2.001, 8.005, -2.83], [-2.001, 4.002, -2.83], [-2.001, 8.005, -2.83], [-6.004, 4.002, -2.83], [-6.004, 8.005, -2.83], [-4.002, 8.005, -1.415], [0.0, 0.0, -1.415], [0.0, 4.002, -1.415], [0.0, 8.005, -1.415], [-4.002, 4.002, -1.415], [-4.002, 10.006, 0.0], [0.0, 2.001, 0.0], [0.0, 6.004, 0.0], [0.0, 10.006, 0.0], [-4.002, 6.004, 0.0], [-2.001, 6.004, 1.415], [-2.001, 10.006, 1.415], [-6.004, 6.004, 1.415], [2.001, 6.004, 1.415], [-2.001, 2.001, 1.415], [-2.001, 8.005, 2.83], [-6.004, 4.002, 2.83], [-6.004, 8.005, 2.83], [2.001, 8.005, 2.83], [-2.001, 4.002, 2.83], [0.0, 4.002, 4.245], [0.0, 8.005, 4.245], [-4.002, 4.002, 4.245], [-4.002, 8.005, 4.245], [4.002, 8.005, 4.245], [-0.014, 6.008, 5.675], [0.009, 9.999, 5.676], [-4.008, 5.992, 5.671], [-4.005, 10.006, 5.637], [0.006, 2.009, 5.668], [2.007, 6.03, 7.047], [-2.017, 9.979, 7.049], [-6.004, 5.997, 7.085], [-1.98, 1.98, 7.088], [-2.022, 6.027, 7.094], [-5.923, 8.041, 8.461], [-6.084, 3.952, 8.475], [-2.007, 4.0, 8.514], [2.036, 7.996, 8.512], [-2.044, 8.017, 8.517], [-0.004, 8.04, 9.8], [0.135, 4.032, 9.828], [-4.143, 3.955, 9.856], [-4.0, 8.121, 10.019], [-4.021, 11.881, 10.021], [0.107, 6.12, 11.251], [0.206, 1.982, 11.29], [-4.26, 6.005, 11.307], [-0.081, 9.917, 11.33], [-4.014, 9.969, 11.711], [-1.988, 4.051, 11.985], [-5.327, 3.17, 14.036], [-3.04, 7.306, 14.054], [1.241, 5.186, 14.094], [-1.069, 1.044, 14.132], [-2.028, 4.163, 15.013], [-6.037, 6.181, 15.11], [-0.042, 8.165, 15.163], [-4.042, 10.188, 15.315], [-4.056, 5.187, 16.216], [-0.017, 3.155, 16.235], [-2.0, 9.172, 16.328], [1.92, 7.175, 16.365], [-3.041, 2.19, 17.408], [-7.04, 4.193, 17.469], [-1.049, 6.152, 17.409], [-5.03, 8.163, 17.469], [-4.029, 5.17, 18.599], [-0.05, 3.179, 18.613], [-2.027, 9.181, 18.674], [1.944, 7.175, 18.699], [-5.024, 3.179, 19.685], [-1.047, 1.187, 19.691], [-3.025, 7.164, 19.683], [0.95, 5.165, 19.694], [-6.04, 6.173, 20.842], [-2.044, 4.174, 20.839], [-4.04, 10.176, 20.857], [-0.044, 8.176, 20.865], [-5.038, 3.167, 22.022], [-1.04, 1.169, 22.028], [-3.035, 7.175, 22.021], [0.961, 5.173, 22.03], [-7.038, 4.171, 23.072], [-3.041, 2.172, 23.072], [-5.036, 8.174, 23.067], [-1.041, 6.173, 23.073], [-2.038, 9.174, 24.263], [1.964, 7.173, 24.258], [-4.042, 5.174, 24.233], [-0.037, 3.171, 24.24], [-7.031, 4.163, 25.412], [-3.057, 2.162, 25.409], [-5.024, 8.181, 25.405], [-1.042, 6.188, 25.409], [-4.029, 10.169, 26.491], [-0.047, 8.171, 26.5], [-6.028, 6.186, 26.416], [-2.05, 4.177, 26.396], [-1.044, 1.153, 27.621], [-5.053, 3.152, 27.684], [0.962, 5.179, 27.639], [-3.031, 7.189, 27.689]]}, "structure_relaxed_in_r2scan": {"lattice_angstrom": [[4.002, 8.005, 0.0], [-8.005, 4.002, 0.0], [-3.853, -2.822, 45.035]], "species": ["Si", "Si", "Si", "Si", "Si", "Si", "Si", "Si", "La", "La", "La", "La", "La", "Te", "Te", "Te", "Te", "Te", "Be", "Be", "Be", "Be", "Be", "Te", "Te", "Te", "Te", "Te", "Be", "Be", "Be", "Be", "Be", "Te", "Te", "Te", "Te", "Te", "Be", "Be", "Be", "Be", "Be", "Te", "Te", "Te", "Te", "Te", "Be", "Be", "Be", "Be", "Be", "Te", "Te", "Te", "Te", "Te", "Be", "Be", "Be", "Be", "Be", "Te", "Te", "Te", "Te", "Te", "Be", "Be", "Be", "Be", "Be", "Te", "Te", "Te", "Te", "Te", "Be", "Be", "Be", "Be", "Be", "Te", "Te", "Te", "Te", "Te", "Be", "Be", "Be", "Be", "Be", "Te", "Te", "Te", "Te", "Te", "La", "La", "La", "La", "La", "Si", "Si", "Si", "Si", "Si", "Si", "Si", "Si", "La", "La", "La", "La", "Si", "Si", "Si", "Si", "Si", "Si", "Si", "Si", "La", "La", "La", "La", "Si", "Si", "Si", "Si", "Si", "Si", "Si", "Si", "La", "La", "La", "La", "Si", "Si", "Si", "Si", "Si", "Si", "Si", "Si", "La", "La", "La", "La"], "cartesian_positions_angstrom": [[1.765, 6.976, -16.318], [-2.152, 9.017, -16.33], [-4.17, 5.004, -16.216], [-0.197, 2.961, -16.214], [-4.181, 9.997, -15.362], [-0.208, 8.004, -15.204], [-6.174, 5.979, -15.172], [-2.19, 3.98, -15.096], [1.004, 4.95, -14.17], [-3.226, 7.172, -14.15], [-5.339, 2.99, -14.115], [-1.152, 0.801, -14.118], [-2.043, 4.013, -12.076], [-3.984, 9.998, -11.65], [-0.018, 9.798, -11.318], [0.06, 1.915, -11.265], [0.015, 6.192, -11.296], [-4.093, 6.103, -11.209], [2.115, 5.996, -10.026], [-2.114, 10.002, -10.015], [-1.969, 1.88, -9.846], [-2.027, 6.131, -9.829], [-6.034, 6.006, -9.795], [-6.017, 3.963, -8.494], [2.004, 4.044, -8.492], [-2.004, 4.002, -8.498], [2.031, 7.936, -8.466], [-2.025, 8.072, -8.451], [-4.021, 3.989, -7.09], [0.012, 4.017, -7.087], [0.005, 8.003, -7.076], [-7.988, 3.991, -7.056], [-4.024, 8.013, -7.055], [0.009, 10.004, -5.66], [-4.008, 5.996, -5.664], [-4.004, 10.005, -5.634], [0.004, 2.008, -5.664], [-0.009, 6.003, -5.657], [2.001, 6.004, -4.245], [-2.001, 2.001, -4.245], [-2.001, 6.004, -4.245], [-2.001, 10.006, -4.245], [-6.004, 6.004, -4.245], [2.001, 8.005, -2.83], [-2.001, 4.002, -2.83], [-2.001, 8.005, -2.83], [-6.004, 4.002, -2.83], [-6.004, 8.005, -2.83], [-4.002, 8.005, -1.415], [0.0, 0.0, -1.415], [0.0, 4.002, -1.415], [0.0, 8.005, -1.415], [-4.002, 4.002, -1.415], [-4.002, 10.006, 0.0], [0.0, 2.001, 0.0], [0.0, 6.004, 0.0], [0.0, 10.006, 0.0], [-4.002, 6.004, 0.0], [-2.001, 6.004, 1.415], [-2.001, 10.006, 1.415], [-6.004, 6.004, 1.415], [2.001, 6.004, 1.415], [-2.001, 2.001, 1.415], [-2.001, 8.005, 2.83], [-6.004, 4.002, 2.83], [-6.004, 8.005, 2.83], [2.001, 8.005, 2.83], [-2.001, 4.002, 2.83], [0.0, 4.002, 4.245], [0.0, 8.005, 4.245], [-4.002, 4.002, 4.245], [-4.002, 8.005, 4.245], [4.002, 8.005, 4.245], [-0.012, 6.007, 5.662], [0.01, 10.002, 5.664], [-4.006, 5.995, 5.666], [-4.007, 10.007, 5.636], [0.001, 2.008, 5.663], [1.999, 6.023, 7.054], [-2.009, 9.987, 7.053], [-6.008, 5.996, 7.089], [-1.987, 1.987, 7.094], [-2.015, 6.021, 7.097], [-5.947, 8.036, 8.457], [-6.075, 3.958, 8.472], [-2.006, 4.003, 8.512], [2.027, 7.996, 8.497], [-2.032, 8.022, 8.498], [-0.003, 8.031, 9.826], [0.124, 4.022, 9.852], [-4.132, 3.971, 9.865], [-4.0, 8.117, 10.001], [-4.027, 11.881, 10.019], [0.094, 6.101, 11.261], [0.166, 1.957, 11.284], [-4.209, 6.037, 11.287], [-0.093, 9.937, 11.318], [-4.018, 9.97, 11.656], [-2.0, 4.043, 12.08], [-5.288, 3.146, 14.127], [-3.041, 7.257, 14.132], [1.223, 5.192, 14.158], [-1.052, 1.083, 14.197], [-2.045, 4.172, 15.107], [-6.03, 6.169, 15.196], [-0.046, 8.167, 15.205], [-4.028, 10.179, 15.383], [-4.045, 5.156, 16.238], [-0.029, 3.186, 16.249], [-2.008, 9.159, 16.331], [1.94, 7.18, 16.352], [-3.046, 2.189, 17.436], [-7.04, 4.193, 17.502], [-1.038, 6.147, 17.435], [-5.032, 8.153, 17.498], [-4.029, 5.171, 18.644], [-0.041, 3.17, 18.654], [-2.019, 9.172, 18.689], [1.95, 7.171, 18.705], [-5.023, 3.173, 19.679], [-1.057, 1.186, 19.682], [-3.02, 7.158, 19.677], [0.946, 5.168, 19.684], [-6.037, 6.172, 20.859], [-2.036, 4.169, 20.866], [-4.036, 10.174, 20.866], [-0.037, 8.174, 20.879], [-5.034, 3.164, 22.02], [-1.038, 1.169, 22.026], [-3.035, 7.17, 22.016], [0.958, 5.171, 22.026], [-7.039, 4.167, 23.038], [-3.037, 2.168, 23.046], [-5.036, 8.175, 23.035], [-1.038, 6.175, 23.042], [-2.034, 9.169, 24.2], [1.962, 7.17, 24.203], [-4.034, 5.169, 24.182], [-0.039, 3.172, 24.191], [-7.03, 4.155, 25.381], [-3.06, 2.167, 25.386], [-5.023, 8.175, 25.377], [-1.053, 6.186, 25.38], [-4.032, 10.168, 26.415], [-0.043, 8.17, 26.412], [-6.026, 6.171, 26.354], [-2.047, 4.173, 26.362], [-1.036, 1.153, 27.552], [-5.047, 3.154, 27.62], [0.963, 5.189, 27.56], [-3.025, 7.183, 27.623]]}}], "notes_on_the_results": {"notes": ["in cell 1 the two interfaces together are rich in the semiconductor's anions, as the search could choose among a face's endings and add atoms; a real contact with fewer to draw on could have another barrier", "a negative interface energy may mean that the two crystals gain by reacting, or may come from where a free chemical potential was put in its range. The barrier is that of the arrangements found, and another search could give a different one", "the search could add or remove atoms at the chemical potentials given, as if from a reservoir, and the interface energy includes what that gained; had the two crystals been their only source, with pure elements left over, the same cells would give 0.55 J/m², or less if those elements reacted in turn"]}, "run_times": ["structure search with the learned potential PET-MAD (151 atoms): 386 s on 16 vCPUs (Intel Xeon).", "r²SCAN relaxation in our DFT code (151 atoms): 172 s on 16 vCPUs (AMD EPYC).", "r²SCAN single point in our DFT code (151 atoms): 2,591 s on 16 vCPUs (Intel Xeon)."]}